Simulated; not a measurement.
{"title": "On fluorinated monoclinic HfO₂(-111), with 18.3 F per nm², GeCl₄ hands one Cl to one Hf atom, and leaves with one of the surface's halogen atoms", "sort": "barrier of a ligand exchange", "process": "A model of a step in thermal atomic layer etching. Materials and reagents are varied systematically, so this pair needn't be a known or workable etch.", "equation": "F* + GeCl₄ → Cl* + GeFCl₃", "notation": "A star marks what is bound to the surface. Each gas is the one written molecule, though some would condense or form dimers, as those of Al and Ga do strongly.", "surface": "fluorinated monoclinic HfO₂(-111), with 18.3 F per nm². The reacting atom is one of the top Hf atoms, chosen for its bonds to F. It starts with 5 F and 3 O as neighbours, of which 1 F is terminal. Only paths that hand the ligand to that atom were searched.", "series": [{"series": "On fluorides and fluorinated surfaces, GeCl₄ hands one Cl to a metal atom, and leaves with one of the surface's halogen atoms", "what_changes": "the surface", "here": "fluorinated monoclinic HfO₂(-111), with 18.3 F per nm²"}, {"series": "On fluorinated monoclinic HfO₂(-111), with 18.3 F per nm², a reagent hands one Cl to one Hf atom, and leaves with one of the surface's halogen atoms", "what_changes": "the reagent", "here": "GeCl₄"}, {"series": "On fluorinated monoclinic HfO₂(-111), with 18.3 F per nm², MCl₄ hands one Cl to one Hf atom, and leaves with one of the surface's halogen atoms", "what_changes": "the central atom M", "here": "Ge"}], "method": {"slab": "The slab was cut from the bulk crystal, with 3 trilayers, of which the lowest is held. Some of the top layer's O were each exchanged for two F, at places that were sought with the learned potential PET-MAD and ranked in r²SCAN+rVV10. That layer is an oxyfluoride, with about a quarter of the F below the surface. Its back has the same ending, which is held too. For this record DFT relaxed all but the 48 held atoms of the slab's 132 (Hf₃₆O₄₈F₄₈), in a periodic cell of 11.87 by 12.09 Å at 114° (1.31 nm²) that is 27.5 Å high.", "dft": "Plane-wave PAW DFT, with a cutoff of 570 eV (around which the plane waves fade out), the Γ point alone, Gaussian smearing of 0.02 eV and a dipole correction. Each gas is one molecule in a box, at the same cutoff. Structures were converged on r²SCAN+rVV10's own forces, to 0.03 eV/Å unless a doubt says otherwise, by our optimiser, in which a learned potential only chooses the next point. Each energy is then a single point with a search for lower electronic states, magnetic ones included. The values in HSE06-D3(BJ), rev-vdW-DF2, RPBE and ωB97M-V are such single points on r²SCAN+rVV10's structures, and not those methods' own minima or saddles. RPBE has no dispersion term, so can put a state that dispersion binds, as it does a large adsorbed molecule, far too high.", "search": "Paths were searched with the potential PET-MAD (PET-MAD-S 1.6, learned from r²SCAN without spin), with D3(BJ) added. From 60 choices of reacting atoms it relaxed 208 poses with the bonds half made, tried to climb from 36 of them to saddles, and drove the bonds from 20 other starts, and found 43 paths, repeats included. The choices were of these sorts: Ge goes to a terminal F of the same Hf atom; Ge goes to a terminal F that isn't bonded to that Hf atom; Ge goes to a bridging F of the same Hf atom; Ge goes to a bridging F that isn't bonded to that Hf atom. 7 of the lowest paths were then tried in DFT. The record gives one that runs downhill from the gas if there is one, and otherwise the lowest, preferring those without side reactions. Each saddle has a negative curvature in DFT, and was followed down on both sides. A lower path, or another reaction altogether, may exist. Any barrier between the gas and the path's start wasn't searched for in DFT. Where a path's products lie above its saddle, it was ranked mostly by their energy in the potential. The potential also searched for deeper bound states, from about 30 starts in which the ligand had already passed. By the potential, none was deep enough for its rise to the products to exceed the path's largest.", "zero_point_terms": "They are harmonic, from the vibrations of 7 atoms at and around the reacting bonds, with all the others held.", "warnings": "The optimiser's points go through the program's interface for dynamics, which can warn of a trajectory's energy whenever the search jumps to an unrelated structure. A real change of electronic state at a given structure shows against its single point, and is then listed as a doubt."}, "known_errors": ["This sort missed our check against the temperatures at which chlorosilanes begin to exchange Cl for F on fluoride powders, which tests only an order. Over 14 cases, the path's highest point over the free reagent in r²SCAN+rVV10 put 16 of 22 like pairs (73%) in the measured order, where the mark was 75% and chance gives 50%. No other reagent or sort of surface was tested. Si(CH₃)₄, which doesn't react, lay above SiCl₄ on 5 of the 5 fluorides that have both values, where the mark was 5 of 6. No single step's measured barrier was found.", "A search with twice the effort and another seed led DFT to a highest saddle or a product over 0.1 eV lower in 8 of 28 repeated cases (by up to 1.19 eV), and to another sort of outcome in 3. On bare oxides alone, it found a lower one in 4 of 7. A finer k-mesh changed 14 cases' energies by 0.003 eV on average (0.4% of their mean size), and by at most 0.01.", "Molecules and crystals passed our check of the changes between like cases, against measured or tabulated enthalpies, which include the vibrations that these energies lack. r²SCAN+rVV10's mean errors, with their shares of the enthalpies' mean size, were 0.17 eV (5%) for 19 sublimations of halides, 0.10 eV (9%) for 13 gaseous dimers and adducts, 0.31 eV (33%) for 9 gas reactions that each exchange two to four F for Cl (half of it from InF₃ alone) and 0.33 eV (35%) for 4 reactions that form gaseous acetylacetonates. In the first two groups its values mostly lie above the enthalpies. On r²SCAN+rVV10's structures the four shares were 4, 8, 50 and 52% in HSE06-D3(BJ); 11, 10, 39 and 46% in rev-vdW-DF2; 43, 42, 41 and 53% in RPBE; 4, 5, 35 and 24% in ωB97M-V.", "Energies are electronic ones, extrapolated to no smearing, with no zero-point, thermal or entropy terms and no spin–orbit coupling. They hold for this slab and coverage, and the slab's size wasn't varied for this case."], "doubts": ["Some of these results are doubtful; see the notes after them."], "reacting_bonds": {"site_and_mechanism": "Ge goes to a terminal F of the same Hf atom", "bonds_to_form": ["Cl137–Hf112", "Ge133–F131"], "bonds_to_break": ["Ge133–Cl137"], "bonds_free_to_break_or_stay": ["F131–Hf112"]}, "outcome": "One saddle was found on the path. The step's largest rise is from the adsorbed complex to the products apart.", "values": [{"quantity": "barrier", "definition": "The energy of the saddle less that of the adsorbed complex. The path itself starts 0.07 eV above the latter, and no barrier between those two was calculated.", "eV": {"r²SCAN+rVV10": 1.05, "HSE06-D3(BJ)": 1.15, "rev-vdW-DF2": 1.12, "RPBE": 1.59, "ωB97M-V": 1.04}, "agreement": "The slab's 4 methods with dispersion span 0.11 eV, or 10% of r²SCAN+rVV10's value.", "zero_point_term_to_add_eV": {"r²SCAN+rVV10": 0.01}}, {"quantity": "saddle's energy from the gas", "definition": "The energy of the saddle less that of the reactants apart. It's negative where the saddle lies below the gas's level.", "eV": {"r²SCAN+rVV10": 0.57, "HSE06-D3(BJ)": 0.54, "rev-vdW-DF2": 0.76, "RPBE": 1.94, "ωB97M-V": 0.52}, "agreement": "The slab's 4 methods with dispersion agree on the sign, and span 0.24 eV, or 42% of r²SCAN+rVV10's value. RPBE, without dispersion, has the same sign as r²SCAN+rVV10.", "zero_point_term_to_add_eV": {"r²SCAN+rVV10": 0.02}}, {"quantity": "reverse barrier", "definition": "The energy of the saddle less that of the path's end.", "eV": {"r²SCAN+rVV10": 0.38, "HSE06-D3(BJ)": 0.45, "rev-vdW-DF2": 0.31, "RPBE": 0.23, "ωB97M-V": 0.44}, "agreement": "The slab's 4 methods with dispersion span 0.14 eV, or 37% of r²SCAN+rVV10's value.", "zero_point_term_to_add_eV": {"r²SCAN+rVV10": -0.01}}, {"quantity": "largest rise", "definition": "Each method's own largest rise from one state to a later one, between the reactants and the products, among the states that it calculated. In r²SCAN+rVV10 it's from the adsorbed complex to the products apart.", "eV": {"r²SCAN+rVV10": 1.85, "HSE06-D3(BJ)": 1.87, "rev-vdW-DF2": 1.74, "RPBE": 1.94, "ωB97M-V": 1.85}, "agreement": "The slab's 4 methods with dispersion span 0.13 eV, or 7% of r²SCAN+rVV10's value.", "zero_point_term_to_add_eV": {"r²SCAN+rVV10": -0.01}}, {"quantity": "adsorption energy", "definition": "The energy of the adsorbed complex less that of the reactants apart. It's negative where the gas binds, before it reacts. Only places near the reacting sites were searched.", "eV": {"r²SCAN+rVV10": -0.49, "HSE06-D3(BJ)": -0.6, "rev-vdW-DF2": -0.36, "RPBE": 0.34, "ωB97M-V": -0.53}, "agreement": "The slab's 4 methods with dispersion agree on the sign, and span 0.24 eV, or 49% of r²SCAN+rVV10's value. RPBE, without dispersion, has the opposite sign to r²SCAN+rVV10.", "zero_point_term_to_add_eV": {"r²SCAN+rVV10": 0.01}}, {"quantity": "reaction energy", "definition": "The energy of the products apart less that of the reactants apart. It's negative where the step releases energy. The surface after was relaxed from this path's end, and may not be in its lowest form.", "eV": {"r²SCAN+rVV10": 1.36, "HSE06-D3(BJ)": 1.27, "rev-vdW-DF2": 1.37, "RPBE": 1.67, "ωB97M-V": 1.32}, "agreement": "The slab's 4 methods with dispersion agree on the sign, and span 0.10 eV, or 7% of r²SCAN+rVV10's value. RPBE, without dispersion, has the same sign as r²SCAN+rVV10.", "zero_point_term_to_add_eV": {"r²SCAN+rVV10": 0.0}}, {"quantity": "reaction energy before anything leaves", "definition": "The energy of the path's end less that of the reactants apart.", "eV": {"r²SCAN+rVV10": 0.18, "HSE06-D3(BJ)": 0.09, "rev-vdW-DF2": 0.44, "RPBE": 1.7, "ωB97M-V": 0.07}, "agreement": "The slab's 4 methods with dispersion agree on the sign, and span 0.37 eV, at least twice the size of r²SCAN+rVV10's value. RPBE, without dispersion, has the same sign as r²SCAN+rVV10.", "zero_point_term_to_add_eV": {"r²SCAN+rVV10": 0.03}}, {"quantity": "desorption energy of what leaves", "definition": "The energy of the products apart less that of the path's end. It includes the surface's relaxation afterwards, and no barrier to it was searched for.", "eV": {"r²SCAN+rVV10": 1.18, "HSE06-D3(BJ)": 1.18, "rev-vdW-DF2": 0.93, "RPBE": -0.03, "ωB97M-V": 1.25}, "agreement": "The slab's 4 methods with dispersion agree on the sign, and span 0.32 eV, or 27% of r²SCAN+rVV10's value.", "zero_point_term_to_add_eV": {"r²SCAN+rVV10": -0.02}}, {"quantity": "reaction energy once the surface has settled", "definition": "The same equation's energy, with the surface after in the lowest form that a separate search found for the ligand on that atom. It was relaxed by DFT, at a cutoff of 570 eV throughout, and no path to it was calculated. This record's doubts don't cover that form.", "eV": {"r²SCAN+rVV10": 0.5, "rev-vdW-DF2": 0.53, "RPBE": 0.66, "HSE06-D3(BJ)": 0.45, "ωB97M-V": 0.48}, "agreement": "The slab's 4 methods with dispersion agree on the sign, and span 0.08 eV, or 16% of r²SCAN+rVV10's value. RPBE, without dispersion, has the same sign as r²SCAN+rVV10."}], "rate_constants": {"about": "log₁₀ of rates in s⁻¹ over one saddle at one site, by harmonic transition-state theory. Each takes its method's energies, and r²SCAN+rVV10's quantum vibrations of the atoms that the zero-point terms cover, with those under 50 cm⁻¹ raised to that. The spread is that of the methods with dispersion. It isn't the whole error, since tunnelling, other paths, anharmonic motion and the other atoms' entropy are left out. None is given where a barrier is too low for the theory, or from a molecule that the method binds by under 3kT. They haven't been checked against measurements, and aren't rates of growth or etching.", "tables": [{"of": "From the gas over the saddle. It's for a free site and an ideal gas at 1 Torr, and holds while adsorbed molecules mostly desorb again. None is given where they would mostly fill the site. The products lie above this saddle, so the whole step can be far slower.", "rates": [{"celsius": 150, "log10_per_second": {"r²SCAN+rVV10": -7.3, "HSE06-D3(BJ)": -7.0, "rev-vdW-DF2": -9.5, "RPBE": -23.6, "ωB97M-V": -6.6}, "spread_in_decades": 2.9}, {"celsius": 250, "log10_per_second": {"r²SCAN+rVV10": -5.8, "HSE06-D3(BJ)": -5.6, "rev-vdW-DF2": -7.6, "RPBE": -19.0, "ωB97M-V": -5.3}, "spread_in_decades": 2.3}, {"celsius": 350, "log10_per_second": {"r²SCAN+rVV10": -4.8, "HSE06-D3(BJ)": -4.6, "rev-vdW-DF2": -6.3, "RPBE": -15.8, "ωB97M-V": -4.3}, "spread_in_decades": 2.0}]}, {"of": "From the adsorbed complex over the saddle. The molecule can desorb instead, so this doesn't rank gases by how readily they react. The products lie above this saddle, so the whole step can be far slower.", "rates": [{"celsius": 150, "log10_per_second": {"r²SCAN+rVV10": -1.3, "HSE06-D3(BJ)": -2.4, "rev-vdW-DF2": -2.0, "RPBE": null, "ωB97M-V": -1.1}, "spread_in_decades": 1.3}, {"celsius": 250, "log10_per_second": {"r²SCAN+rVV10": 1.1, "HSE06-D3(BJ)": 0.2, "rev-vdW-DF2": 0.5, "RPBE": null, "ωB97M-V": 1.2}, "spread_in_decades": 1.0}, {"celsius": 350, "log10_per_second": {"r²SCAN+rVV10": 2.7, "HSE06-D3(BJ)": 2.0, "rev-vdW-DF2": 2.2, "RPBE": null, "ωB97M-V": 2.8}, "spread_in_decades": 0.8}]}, {"of": "Backwards from the path's end over the saddle. The molecule can desorb instead, so this doesn't rank gases by how readily they react.", "rates": [{"celsius": 150, "log10_per_second": {"r²SCAN+rVV10": 7.8, "HSE06-D3(BJ)": 7.0, "rev-vdW-DF2": 8.6, "RPBE": null, "ωB97M-V": 7.1}, "spread_in_decades": 1.6}, {"celsius": 250, "log10_per_second": {"r²SCAN+rVV10": 8.7, "HSE06-D3(BJ)": 8.0, "rev-vdW-DF2": 9.4, "RPBE": null, "ωB97M-V": 8.1}, "spread_in_decades": 1.4}, {"celsius": 350, "log10_per_second": {"r²SCAN+rVV10": 9.3, "HSE06-D3(BJ)": 8.7, "rev-vdW-DF2": 9.8, "RPBE": null, "ωB97M-V": 8.8}, "spread_in_decades": 1.1}]}]}, "states": {"about": "All of these are r²SCAN+rVV10's, unless a key names another method. An atom's number is its place in the cell, and a bonded neighbour is any atom within about 1.3 times the sum of the covalent radii, which at a saddle can be a mere contact. Energies count from the surface before the step, with any arriving gas far away. An imaginary wavenumber is from DFT's curvature along a direction that the optimiser's model gave, so its size is a lower limit. A slab's gap and edges are those of the whole thin slab at its k-points, surface states and underside included, so they aren't the material's own. Where a molecule has no bound empty level, its LUMO is a state of its box. The dipole is the whole cell's, and is positive where its positive end is on top.", "in_order": [{"state": "the surface before the step", "is": "a minimum", "lengths_Å": {"F131–Hf112": 1.89}, "bonded_neighbours_Å": {"Hf112": "F131 1.89, F102 2.18, F119 2.21, F122 2.32, F116 2.42, O109 2.02, O89 2.15, O86 2.17", "F131": "Hf112 1.89"}, "bader_charges_e": {"Hf112": 2.82, "F131": -0.67}, "gap_eV": {"r²SCAN+rVV10": 5.26, "HSE06-D3(BJ)": 6.45}, "band_edges_from_the_vacuum_eV": {"r²SCAN+rVV10": {"highest_filled": -9.73, "lowest_empty": -4.48}, "HSE06-D3(BJ)": {"highest_filled": -10.62, "lowest_empty": -4.17}}, "dipole_e_Å": 0.02}, {"state": "the arriving gas", "is": "a molecule of GeCl₄", "lengths_Å": {"Ge133–Cl137": 2.11}, "bonded_neighbours_Å": {"Ge133": "Cl137 2.11, Cl135 2.11, Cl136 2.11, Cl134 2.11", "Cl137": "Ge133 2.11"}, "bader_charges_e": {"Ge133": 1.98, "Cl137": -0.49}, "homo_lumo_gap_eV": {"r²SCAN+rVV10": 5.29, "HSE06-D3(BJ)": 6.33}}, {"state": "the adsorbed complex", "is": "a minimum off the path, the lowest that was found with the gas whole, which may lie at another site", "energy_eV": -0.49, "lengths_Å": {"Ge133–Cl137": 2.11, "Cl136–Hf104": 3.77, "Ge133–F127": 3.24}, "bonded_neighbours_Å": {"Hf104": "O109 1.95, O83 1.98, O91 2.23, F125 2.02, F117 2.05, F94 2.14, F101 2.34", "F127": "Hf107 1.90", "Ge133": "Cl137 2.11, Cl134 2.11, Cl135 2.11, Cl136 2.13", "Cl136": "Ge133 2.13", "Cl137": "Ge133 2.11"}, "bader_charges_e": {"Hf104": 2.78, "F127": -0.69, "Ge133": 1.98, "Cl136": -0.5, "Cl137": -0.47, "sum over the atoms from the gas": 0.04}, "gap_eV": {"r²SCAN+rVV10": 4.27, "HSE06-D3(BJ)": 5.25}, "dipole_e_Å": 0.12}, {"state": "the path's start", "is": "a minimum", "energy_eV": -0.42, "lengths_Å": {"Cl137–Hf112": 3.93, "Ge133–F131": 3.49, "Ge133–Cl137": 2.13, "F131–Hf112": 1.89}}, {"state": "the saddle", "is": "a saddle", "energy_eV": 0.57, "lengths_Å": {"Cl137–Hf112": 2.63, "Ge133–F131": 1.86, "Ge133–Cl137": 2.65, "F131–Hf112": 2.17}, "angles_deg": {"Ge133–Cl137–Hf112": 88, "F131–Hf112–Cl137": 67, "Cl137–Ge133–F131": 70, "Hf112–F131–Ge133": 132}, "imaginary_wavenumber_per_cm": 51, "bonded_neighbours_Å": {"Hf112": "O109 2.01, O89 2.19, O86 2.21, F119 2.16, F131 2.17, F102 2.23, F122 2.24, F116 2.49, Cl137 2.63", "F131": "Ge133 1.86, Hf112 2.17", "Ge133": "F131 1.86, Cl135 2.11, Cl134 2.11, Cl136 2.13, Cl137 2.65", "Cl137": "Hf112 2.63, Ge133 2.65"}, "bader_charges_e": {"Hf112": 2.8, "F131": -0.74, "Ge133": 2.09, "Cl137": -0.6}, "gap_eV": {"r²SCAN+rVV10": 3.93, "HSE06-D3(BJ)": 4.94}, "dipole_e_Å": 0.19}, {"state": "the path's end", "is": "a minimum", "energy_eV": 0.18, "lengths_Å": {"Cl137–Hf112": 2.73, "Ge133–F131": 1.8, "Ge133–Cl137": 3.58, "F131–Hf112": 2.23}, "bonded_neighbours_Å": {"Hf112": "O109 2.03, O86 2.11, O89 2.11, F119 2.19, F122 2.20, F131 2.23, F102 2.24, F116 2.55, Cl137 2.73", "F131": "Ge133 1.80, Hf112 2.23", "Ge133": "F131 1.80, Cl136 2.08, Cl134 2.09, Cl135 2.09", "Cl137": "Hf104 2.61, Hf112 2.73"}, "bader_charges_e": {"Hf112": 2.81, "F131": -0.74, "Ge133": 2.13, "Cl137": -0.64}, "gap_eV": {"r²SCAN+rVV10": 4.48, "HSE06-D3(BJ)": 5.57}, "dipole_e_Å": 0.64, "other_bonds_since_the_reactants": "Hf104–Cl137 formed, and Hf108–F126 parted"}, {"state": "the surface after the step", "is": "a minimum", "lengths_Å": {"Cl137–Hf112": 2.6}, "bonded_neighbours_Å": {"Hf112": "O109 2.02, O86 2.06, O89 2.07, F119 2.19, F122 2.24, F102 2.24, F116 2.46, Cl137 2.60", "Cl137": "Hf112 2.60, Hf104 2.71"}, "bader_charges_e": {"Hf112": 2.77, "Cl137": -0.63}, "gap_eV": {"r²SCAN+rVV10": 4.59, "HSE06-D3(BJ)": 5.66}, "band_edges_from_the_vacuum_eV": {"r²SCAN+rVV10": {"highest_filled": -9.0, "lowest_empty": -4.42}, "HSE06-D3(BJ)": {"highest_filled": -9.73, "lowest_empty": -4.07}}, "dipole_e_Å": 0.12, "other_bonds_since_the_reactants": "Hf104–Cl137 formed, and Hf108–F126 parted"}, {"state": "the leaving gas", "is": "a molecule of GeCl₃F", "lengths_Å": {"Ge133–F131": 1.71}, "bonded_neighbours_Å": {"F131": "Ge133 1.71", "Ge133": "F131 1.71, Cl136 2.10, Cl135 2.10, Cl134 2.10"}, "bader_charges_e": {"F131": -0.69, "Ge133": 2.17}, "homo_lumo_gap_eV": {"r²SCAN+rVV10": 5.62, "HSE06-D3(BJ)": 6.67}}]}, "structures": {"about": "Positions in Å of the reacting groups and the atoms that hold them, with the vacuum along +z. The minima and saddles are r²SCAN+rVV10's. The slab is periodic in its plane, so two bonded atoms may be printed a cell apart.", "the path's start": "Hf104 -1.82 -0.40 14.58; Hf112 -1.41 3.30 15.03; F131 -1.05 3.87 16.80; Ge133 -0.46 1.77 19.53; Cl134 1.42 1.61 18.57; Cl135 -0.47 0.53 21.24; Cl136 -0.82 3.77 20.09; Cl137 -2.02 1.10 18.24", "the saddle": "Hf104 -1.84 -0.39 14.57; Hf112 -1.43 3.24 15.13; F131 -0.80 4.34 16.90; Ge133 -0.38 3.77 18.62; Cl134 1.17 2.35 18.84; Cl135 -2.03 3.78 19.93; Cl136 0.58 5.63 19.06; Cl137 -1.70 1.86 17.35", "the path's end": "Hf104 -1.86 -0.31 14.70; Hf112 -1.46 3.19 14.99; F131 -0.98 4.10 16.96; Ge133 -0.29 3.99 18.62; Cl134 1.23 2.56 18.65; Cl135 -1.99 3.42 19.71; Cl136 0.36 5.91 19.11; Cl137 -1.58 1.18 16.83"}, "notes_on_the_results": {"doubts": ["By the surface after the step, Hf108–F126 parted too. The equation doesn't show that, and the energies include it.", "This path leaves the surface 0.86 eV above its lowest form, so its reaction energy, and any rise to its products, overstate what the exchange has to cost."]}, "run_times": ["search for a molecule's low forms with the learned potential OrbMol-v2, 2 runs (5 atoms): 9 to 12 s each on 8 vCPUs (AMD EPYC).", "search for the step's paths with the learned potential PET-MAD and D3(BJ) (137 atoms): 6,219 s on 16 vCPUs (AMD EPYC).", "r²SCAN+rVV10 relaxation, with the learned potential PET-MAD choosing the steps, 10 runs (132 to 137 atoms): 49 to 305 s each on 16 vCPUs (AMD EPYC, Intel Xeon).", "r²SCAN+rVV10 single point, with a search for lower electronic states, 13 runs (132 to 137 atoms): 105 to 411 s each on 16 vCPUs (AMD EPYC, Intel Xeon).", "r²SCAN+rVV10 relaxation of a molecule in the DFT code, with the learned potential PET-MAD choosing the steps, 3 runs (5 atoms): 16 to 40 s each on 8 vCPUs (AMD EPYC, Intel Xeon).", "r²SCAN+rVV10 single point of a molecule in the DFT code, with a search for lower electronic states, 5 runs (5 atoms): 28 to 42 s each on 8 vCPUs (AMD EPYC, Intel Xeon).", "r²SCAN+rVV10 search for saddles and their ends in the DFT code, with the learned potential PET-MAD choosing the steps (137 atoms): 2,871 s on 16 vCPUs (Intel Xeon).", "rev-vdW-DF2 single point of a molecule in the DFT code, with a search for lower electronic states, 4 runs (5 atoms): 21 to 37 s each on 8 vCPUs (AMD EPYC).", "RPBE single point of a molecule in the DFT code, with a search for lower electronic states, 4 runs (5 atoms): 11 to 23 s each on 8 vCPUs (AMD EPYC, Intel Xeon).", "HSE06-D3(BJ) single point of a molecule in the DFT code, with a search for lower electronic states, 2 runs (5 atoms): 38 to 42 s each on 8 vCPUs (AMD EPYC).", "ωB97M-V single point of a molecule in the DFT code, with a search for lower electronic states, 2 runs (5 atoms): 128 to 139 s each on 8 vCPUs (AMD EPYC, Intel Xeon).", "rev-vdW-DF2 single point, with a search for lower electronic states, 3 runs (132 atoms): 56 to 74 s each on 16 vCPUs (AMD EPYC).", "RPBE single point, with a search for lower electronic states, 3 runs (132 atoms): 46 to 64 s each on 16 vCPUs (AMD EPYC).", "HSE06-D3(BJ) single point, with a search for lower electronic states, 2 runs (132 atoms): 24 to 28 s each on one H200.", "ωB97M-V single point, with a search for lower electronic states, 2 runs (132 atoms): 51 to 54 s each on one H200.", "rev-vdW-DF2 single points on 4 structures in the DFT code, with a search for lower electronic states (137 atoms): 371 s on 16 vCPUs (AMD EPYC).", "RPBE single points on 4 structures in the DFT code, with a search for lower electronic states (137 atoms): 442 s on 16 vCPUs (Intel Xeon).", "HSE06-D3(BJ) single points on 4 structures in the DFT code, with a search for lower electronic states (137 atoms): 78 s on one H200.", "ωB97M-V single points on 4 structures in the DFT code, with a search for lower electronic states (137 atoms): 207 s on one H200.", "r²SCAN+rVV10 force constants by finite differences in the DFT code, 5 runs (132 to 137 atoms): 163 to 897 s each on 16 vCPUs (AMD EPYC, Intel Xeon).", "r²SCAN+rVV10 force constants by finite differences in the DFT code, 2 runs (5 atoms): 102 to 158 s each on 8 vCPUs (AMD EPYC).", "search for bound states with the learned potential PET-MAD and D3(BJ) (137 atoms): 219 s on 16 vCPUs (Intel Xeon).", "search for low forms with the learned potential PET-MAD and D3(BJ) (132 atoms): 1,632 s on 16 vCPUs (AMD EPYC).", "HSE06-D3(BJ) single point, with a search for lower electronic states (132 atoms): 23 s on one H100.", "ωB97M-V single point, with a search for lower electronic states (132 atoms): 61 s on one H100.", "r²SCAN+rVV10 relaxation of a molecule in the DFT code, with the learned potential OrbMol-v2 choosing the steps, 2 runs (5 atoms): 15 to 29 s each on 16 vCPUs (AMD EPYC).", "HSE06-D3(BJ) single point of a molecule in the DFT code, with a search for lower electronic states, 2 runs (5 atoms): 8 to 9 s each on one H200.", "ωB97M-V single point of a molecule in the DFT code, with a search for lower electronic states, 2 runs (5 atoms): 12 to 21 s each on one H200."]}